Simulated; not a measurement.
{"series": "Ions by the loss of F from SiF₃₋ₙ(NH2)ₙ, in the gas", "what_changes": "the number of F ligands that NH2 replaces, n", "about": "These values are gathered from the members' own records, and the series may have further members that aren't given here. A pair of members is compared in the methods that have both. The methods disagree on it if two put it in opposite orders, each by more than any stated margin, and it's otherwise too close to tell if one is within that margin. Signs are counted likewise. A percentage is null where the mean size is within the margin. Agreement between methods doesn't show that they're right.", "quantities": [{"quantity": "the threshold at 0 K of dissociative attachment, with the electron on what is lost, in eV", "methods_and_checks": ["A threshold is the least energy that an electron has to bring for the parts at rest, with no barrier or resonance calculated, and a negative one means that the step gives out energy. Single points in PySCF, in a triple-zeta basis with diffuse functions (quadruple zeta for CCSD(T)), on ωB97X-D3(BJ) structures, with a shared spin–orbit shift and, unless the value is vertical, zero-point energy. A member may never have been made. Each ion has the lowest form that any start reached. Other isomers weren't searched for, and may lie lower. Thresholds of attachment aren't checked against measurements."], "members": [{"member": "e⁻ + SiF3 → SiF2 + F⁻", "ωB97M-V": 0.94, "PBE0-D3(BJ)": 1.29, "r²SCAN-D4": 1.5, "B2GP-PLYP-D3(BJ)": 1.16, "CCSD(T)": 1.16}, {"member": "e⁻ + SiF2(NH2) → SiF(NH2) + F⁻", "ωB97M-V": 1.01, "PBE0-D3(BJ)": 1.32, "r²SCAN-D4": 1.5, "B2GP-PLYP-D3(BJ)": 1.19, "CCSD(T)": 1.18}, {"member": "e⁻ + SiF(NH2)2 → Si(NH2)2 + F⁻", "ωB97M-V": 1.06, "PBE0-D3(BJ)": 1.34, "r²SCAN-D4": 1.5, "B2GP-PLYP-D3(BJ)": 1.2, "CCSD(T)": 1.19}], "agreement": {"margin": 0.05, "all methods": {"on_each_member's_sign": {"agree": 3, "disagree": 0}, "on_each_pair's_order": {"agree": 0, "disagree": 0, "too_close_to_tell": 3}}, "PBE0-D3(BJ) against ωB97M-V": {"on_each_member's_sign": {"agree": 3, "disagree": 0}, "on_each_pair's_order": {"agree": 0, "disagree": 0, "too_close_to_tell": 3}, "mean_difference": 0.313, "mean_absolute_difference_as_percent_of_the_mean_size": 31.2, "mean_absolute_difference_in_changes_between_members_as_percent_of_their_mean_size": 58.3}, "r²SCAN-D4 against ωB97M-V": {"on_each_member's_sign": {"agree": 3, "disagree": 0}, "on_each_pair's_order": {"agree": 0, "disagree": 0, "too_close_to_tell": 3}, "mean_difference": 0.497, "mean_absolute_difference_as_percent_of_the_mean_size": 49.5, "mean_absolute_difference_in_changes_between_members_as_percent_of_their_mean_size": 100.0}, "B2GP-PLYP-D3(BJ) against ωB97M-V": {"on_each_member's_sign": {"agree": 3, "disagree": 0}, "on_each_pair's_order": {"agree": 0, "disagree": 0, "too_close_to_tell": 3}, "mean_difference": 0.18, "mean_absolute_difference_as_percent_of_the_mean_size": 17.9, "mean_absolute_difference_in_changes_between_members_as_percent_of_their_mean_size": 66.7}, "CCSD(T) against ωB97M-V": {"on_each_member's_sign": {"agree": 3, "disagree": 0}, "on_each_pair's_order": {"agree": 0, "disagree": 0, "too_close_to_tell": 3}, "mean_difference": 0.173, "mean_absolute_difference_as_percent_of_the_mean_size": 17.3, "mean_absolute_difference_in_changes_between_members_as_percent_of_their_mean_size": 75.0}}}, {"quantity": "the threshold at 0 K of dissociative ionisation, in eV", "methods_and_checks": ["A threshold is the least energy that an electron has to bring for the parts at rest, with no barrier or resonance calculated, and a negative one means that the step gives out energy. Single points in PySCF, in a triple-zeta basis with diffuse functions (quadruple zeta for CCSD(T)), on ωB97X-D3(BJ) structures, with a shared spin–orbit shift and, unless the value is vertical, zero-point energy. A member may never have been made. Each ion has the lowest form that any start reached. Other isomers weren't searched for, and may lie lower. The check that follows covers only the members that are marked as within it. On 16 measured thresholds of dissociative ionisation (of halomethanes, three hydrides and three carbonyls), ωB97M-V is off by a mean of 0.25 eV (2.1%), which passes the limit of 3% that was set beforehand, as do its trends."], "members": [{"member": "e⁻ + SiF3 → SiF2⁺ + F + 2 e⁻", "ωB97M-V": 15.06, "PBE0-D3(BJ)": 15.12, "r²SCAN-D4": 15.23, "B2GP-PLYP-D3(BJ)": 15.15, "CCSD(T)": 15.27}, {"member": "e⁻ + SiF2(NH2) → SiF(NH2)⁺ + F + 2 e⁻", "ωB97M-V": 13.72, "PBE0-D3(BJ)": 13.72, "r²SCAN-D4": 13.84, "B2GP-PLYP-D3(BJ)": 13.76, "CCSD(T)": 13.87}, {"member": "e⁻ + SiF(NH2)2 → Si(NH2)2⁺ + F + 2 e⁻", "ωB97M-V": 12.67, "PBE0-D3(BJ)": 12.64, "r²SCAN-D4": 12.75, "B2GP-PLYP-D3(BJ)": 12.69, "CCSD(T)": 12.81}], "agreement": {"margin": 0.05, "all methods": {"on_each_member's_sign": {"agree": 3, "disagree": 0}, "on_each_pair's_order": {"agree": 3, "disagree": 0}}, "PBE0-D3(BJ) against ωB97M-V": {"on_each_member's_sign": {"agree": 3, "disagree": 0}, "on_each_pair's_order": {"agree": 3, "disagree": 0}, "mean_difference": 0.01, "mean_absolute_difference_as_percent_of_the_mean_size": 0.2, "mean_absolute_difference_in_changes_between_members_as_percent_of_their_mean_size": 3.8}, "r²SCAN-D4 against ωB97M-V": {"on_each_member's_sign": {"agree": 3, "disagree": 0}, "on_each_pair's_order": {"agree": 3, "disagree": 0}, "mean_difference": 0.123, "mean_absolute_difference_as_percent_of_the_mean_size": 0.9, "mean_absolute_difference_in_changes_between_members_as_percent_of_their_mean_size": 3.8}, "B2GP-PLYP-D3(BJ) against ωB97M-V": {"on_each_member's_sign": {"agree": 3, "disagree": 0}, "on_each_pair's_order": {"agree": 3, "disagree": 0}, "mean_difference": 0.05, "mean_absolute_difference_as_percent_of_the_mean_size": 0.4, "mean_absolute_difference_in_changes_between_members_as_percent_of_their_mean_size": 2.9}, "CCSD(T) against ωB97M-V": {"on_each_member's_sign": {"agree": 3, "disagree": 0}, "on_each_pair's_order": {"agree": 3, "disagree": 0}, "mean_difference": 0.167, "mean_absolute_difference_as_percent_of_the_mean_size": 1.2, "mean_absolute_difference_in_changes_between_members_as_percent_of_their_mean_size": 2.9}}}, {"quantity": "the threshold at 0 K of dissociative attachment, with the electron on what remains, in eV", "methods_and_checks": ["A threshold is the least energy that an electron has to bring for the parts at rest, with no barrier or resonance calculated, and a negative one means that the step gives out energy. Single points in PySCF, in a triple-zeta basis with diffuse functions (quadruple zeta for CCSD(T)), on ωB97X-D3(BJ) structures, with a shared spin–orbit shift and, unless the value is vertical, zero-point energy. A member may never have been made. Each ion has the lowest form that any start reached. Other isomers weren't searched for, and may lie lower. Thresholds of attachment aren't checked against measurements."], "members": [{"member": "e⁻ + SiF3 → SiF2⁻ + F", "ωB97M-V": 4.07, "PBE0-D3(BJ)": 4.05, "r²SCAN-D4": 4.29, "B2GP-PLYP-D3(BJ)": 4.24, "CCSD(T)": 4.25}, {"member": "e⁻ + SiF2(NH2) → SiF(NH2)⁻ + F", "ωB97M-V": 4.75, "PBE0-D3(BJ)": 4.72, "r²SCAN-D4": 4.93, "B2GP-PLYP-D3(BJ)": 4.88, "CCSD(T)": 4.85}], "agreement": {"margin": 0.05, "all methods": {"on_each_member's_sign": {"agree": 2, "disagree": 0}, "on_each_pair's_order": {"agree": 1, "disagree": 0}}, "PBE0-D3(BJ) against ωB97M-V": {"on_each_member's_sign": {"agree": 2, "disagree": 0}, "on_each_pair's_order": {"agree": 1, "disagree": 0}, "mean_difference": -0.025, "mean_absolute_difference_as_percent_of_the_mean_size": 0.6, "mean_absolute_difference_in_changes_between_members_as_percent_of_their_mean_size": 1.5}, "r²SCAN-D4 against ωB97M-V": {"on_each_member's_sign": {"agree": 2, "disagree": 0}, "on_each_pair's_order": {"agree": 1, "disagree": 0}, "mean_difference": 0.2, "mean_absolute_difference_as_percent_of_the_mean_size": 4.5, "mean_absolute_difference_in_changes_between_members_as_percent_of_their_mean_size": 5.9}, "B2GP-PLYP-D3(BJ) against ωB97M-V": {"on_each_member's_sign": {"agree": 2, "disagree": 0}, "on_each_pair's_order": {"agree": 1, "disagree": 0}, "mean_difference": 0.15, "mean_absolute_difference_as_percent_of_the_mean_size": 3.4, "mean_absolute_difference_in_changes_between_members_as_percent_of_their_mean_size": 5.9}, "CCSD(T) against ωB97M-V": {"on_each_member's_sign": {"agree": 2, "disagree": 0}, "on_each_pair's_order": {"agree": 1, "disagree": 0}, "mean_difference": 0.14, "mean_absolute_difference_as_percent_of_the_mean_size": 3.2, "mean_absolute_difference_in_changes_between_members_as_percent_of_their_mean_size": 11.8}}}]}